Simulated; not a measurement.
{"material": "amorphous Ta₈₄Ba₁₆ oxide", "nominal_atomic_percent": {"Ba": 4.91, "O": 69.33, "Ta": 25.77}, "how_its_cells_were_made": "The learned potential PET-MAD-S 1.6 cooled 6 melts of about 101 atoms (starting temperature 4300 to 4500 K) at 94 to 99 K/ps, with its pressure corrected to DFT's, to 45% of their starting temperature, and then to 300 K in a few ps. VASP, in r²SCAN+rVV10 without spin, then relaxed each glass's atoms and volume at 0 K. Springs kept the hot anions from pairing. So fast a quench leaves more disorder than a real glass has, and the composition may really crystallise or unmix.", "cell": "Number 1 of 6. One cell's values scatter about the glass's.", "atoms_in_the_cell": {"Ba": 5, "O": 70, "Ta": 26}, "structure": {"method": "A learned potential's quench, last relaxed in r²SCAN+rVV10 by our DFT code.", "cubic_cell_side_angstrom": 11.724, "positions_angstrom": {"Ba": [[7.67, 0.4, 1.67], [3.72, 11.43, 1.57], [0.86, 6.82, 3.12], [10.21, 0.77, 9.28], [6.33, 1.33, 8.48]], "O": [[9.32, 9.1, 6.28], [7.42, 5.2, 2.92], [8.75, 7.92, 2.4], [0.85, 7.8, 10.22], [2.35, 2.71, 3.03], [6.48, 8.25, 10.1], [7.76, 7.31, 4.9], [7.0, 1.6, 5.72], [9.89, 7.98, 11.09], [5.36, 10.47, 9.06], [2.99, 5.02, 8.14], [3.83, 7.31, 9.69], [1.09, 0.77, 1.37], [7.85, 11.49, 10.14], [3.37, 1.49, 4.96], [0.8, 4.39, 1.8], [4.4, 3.16, 9.84], [3.7, 6.87, 5.97], [5.88, 5.15, 5.27], [10.12, 5.7, 2.19], [1.81, 7.56, 7.81], [9.14, 3.41, 0.29], [0.61, 10.67, 3.21], [1.78, 9.91, 0.32], [6.03, 1.91, 0.32], [5.67, 8.96, 4.84], [0.48, 4.21, 4.8], [7.87, 9.6, 0.36], [5.03, 4.35, 1.53], [5.57, 6.15, 7.91], [9.74, 0.26, 3.98], [4.65, 6.35, 3.21], [0.6, 8.47, 5.82], [10.0, 10.78, 1.36], [9.81, 2.1, 5.84], [10.98, 5.38, 11.35], [11.64, 10.0, 8.59], [5.01, 11.66, 6.45], [10.35, 2.94, 2.75], [5.51, 0.16, 3.43], [8.14, 2.68, 9.22], [5.63, 10.98, 0.13], [3.55, 1.0, 8.39], [7.71, 10.71, 4.97], [2.58, 10.37, 9.34], [5.57, 2.88, 3.86], [3.27, 4.45, 5.09], [4.16, 8.87, 7.5], [1.98, 5.14, 10.75], [11.43, 8.77, 1.48], [10.51, 7.68, 8.2], [1.94, 2.73, 6.84], [9.37, 4.7, 4.71], [0.45, 1.68, 4.62], [0.25, 5.58, 8.96], [10.5, 7.12, 4.44], [6.79, 8.65, 7.41], [6.71, 4.37, 10.91], [8.6, 0.07, 7.43], [8.98, 5.76, 9.53], [4.49, 9.07, 2.16], [10.45, 3.44, 9.56], [11.2, 10.98, 6.18], [3.24, 2.6, 0.41], [4.66, 3.31, 7.11], [1.53, 2.71, 9.41], [11.54, 10.92, 10.99], [2.71, 8.52, 4.29], [0.1, 2.87, 0.04], [2.5, 10.34, 6.55]], "Ta": [[5.72, 4.72, 3.3], [11.48, 11.7, 4.5], [1.09, 9.7, 10.15], [2.53, 8.41, 6.31], [5.42, 7.86, 8.63], [1.67, 2.62, 1.33], [3.88, 10.88, 7.8], [11.02, 9.09, 6.99], [2.11, 3.01, 4.99], [3.18, 2.86, 8.36], [0.24, 10.66, 1.22], [8.51, 4.04, 10.31], [0.4, 3.98, 10.15], [4.46, 8.15, 3.67], [6.66, 10.19, 10.62], [2.24, 6.36, 9.32], [10.56, 6.74, 9.81], [10.56, 3.31, 4.58], [5.22, 1.23, 4.84], [5.17, 3.4, 11.62], [10.66, 4.23, 1.24], [4.54, 5.19, 6.51], [8.54, 0.56, 5.72], [7.43, 8.95, 5.72], [9.49, 8.88, 1.01], [9.02, 6.43, 3.74]]}}, "density": {"method": "The volume that VASP's r²SCAN+rVV10 gave after the learned potential's quench.", "known_error": "It was 4% from the measured density (root mean square) in 45 oxide glasses and dense films.", "g_per_cm3": 6.71}, "thermal_conductivity": {"method": "Calculated by the harmonic theory of Allen and Feldman, in r²SCAN+rVV10 without spin, by our plane-wave PAW DFT code. That relaxed the cell's atoms again at its volume, to 0.003 eV/Å, and found its force constants by perturbation theory, at 500 eV and Γ. They were interpolated to 4×4×4 wavevectors, with the long-ranged forces of the Born charges. A mode's diffusivity sums its couplings to the others by the heat flux, and we gave that sum's delta function a Gaussian's standard deviation of 1 meV, which is four spacings of the lower half of the modes. The modes have Bose–Einstein statistics, and the structure is frozen at every temperature. Anharmonicity, the long free paths of sound waves, any electrons' heat and a film's interfaces are left out.", "known_error": "It usually reads low, and it failed its check on films. For about 55 bulk oxide glasses at room temperature, it gave a median 0.8 of the measured value, and 0.65 to 1.1 for eight in ten. About a quarter of those were measured as diffusivities, which we multiplied by our own heat capacities. For 19 oxide and nitride films the median was 0.8 too, but that range was 0.5 to 1.6, and it predicted the changes between one laboratory's films no better than assuming none. In–Zn and In–Ga–Zn oxides read 0.45 to 0.75, and no oxide of Hf or Zr could be checked. Other temperatures are nearly unchecked, and the cold values can be much lower still, as Si₃N₄'s was at 100 K.", "cautions": ["Some of these results are doubtful; see the notes after them."], "at_300_k_w_per_m_k": 0.539, "along_x_y_and_z_at_300_k_w_per_m_k": [0.547, 0.552, 0.517], "by_temperature_w_per_m_k": {"100 K": 0.315, "150 K": 0.402, "200 K": 0.463, "250 K": 0.506, "300 K": 0.539, "400 K": 0.581, "500 K": 0.607, "600 K": 0.622}, "notes_on_the_results": {"cautions": ["In this cell, some interpolated modes away from Γ are imaginary, and are left out."]}}, "dielectric_response": {"method": "Perturbation theory in r²SCAN+rVV10 by our DFT code, on a shifted 2×2×2 mesh, with the ions' part from the harmonic modes at Γ. One soft mode can dominate that part in a cell.", "known_error": "These weren't themselves checked against measurements. In 356 oxide cells both constants were a median 2% above those of a method in VASP, whose static constant erred by about 25% against measured oxides. That one was 1.6 to 1.8 times too high for five of nine films with much La or Zr, and only 0.4 to 0.6 of the four highest measured constants, those of Nb₂O₅, SrTa₂O₆, LaLuO₃ and a bismuth borate.", "electronic_dielectric_constant": 3.76, "static_dielectric_constant": 18.2, "mean_born_charges_e": {"Ba": 2.89, "O": -2.38, "Ta": 5.84}}, "run_times": ["r²SCAN+rVV10 relaxation, perturbation theory with a field and Allen–Feldman sums in our DFT code (101 atoms): 628 s on 16 vCPUs (AMD EPYC)."]}